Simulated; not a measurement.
{"formula": "CaMn4S8", "space_group": "R-3m", "property": "electric field gradients and quadrupole couplings", "method": {"name": "r²SCAN", "program": "dft", "known_error": "In our tests on 74 crystals, none a known magnet or with a U, 83 quadrupole couplings lay typically 10% from the measured ones, but small ones can be far off, and in four salts with nearly degenerate d orbitals Fe's Mössbauer splittings were mostly 1.6 to 3 times too large."}, "notes": ["The gradients are for atoms at rest. Vzz is the tensor's principal value of largest size. A coupling is the size of eQVzz/h, for the isotope's tabulated quadrupole moment Q (Stone, IAEA, INDC(NDS)-0833, 2021). A site's number counts its element's sites in the structure's order.", "The gradients are those of the magnetic state, whose order, uneven filling of the orbitals or slight distortion can give a site a gradient or an asymmetry that the structure's symmetry forbids. Where it makes a site's atoms differ, the largest is given. An NQR line leaves out the hyperfine field of that order, which would split it.", "The remaining notes are on the crystal's structure and ground state.", "Without a U, r²SCAN can turn an insulating sulfide or selenide with moments into a metal, as r²SCAN did GaV₄S₈ in our tests, though most such metals had no gap in HSE06 either.", "r²SCAN can give a metal moments that are too large, or that the real one lacks, and can choose the wrong order."], "caution": "Some of these results are doubtful; see the notes after them.", "structure": {"cell": {"a": 7.157, "c": 17.964}, "sites": [["Ca", "3a", 0, 0, 0], ["Mn", "3b", 0, 0, 0.5], ["Mn", "9e", 0.5, 0, 0], ["S", "6c", 0, 0, 0.2634], ["S", "18h", 0.1495, 0.8505, 0.5912]], "relaxed_in": "r²SCAN", "starting_structure": "a calculated one from the Materials Project"}, "values": {"sites": {"Ca": {"Vzz_1e21_V_per_m2": 0.71, "asymmetry": 0.0, "isotope": "43Ca", "quadrupole_coupling_size_MHz": 0.702, "highest_NQR_line_MHz": 0.15}, "Mn1": {"Vzz_1e21_V_per_m2": -2.65, "asymmetry": 0.0, "Vzz_axis": "along c", "isotope": "55Mn", "quadrupole_coupling_size_MHz": 21.2, "highest_NQR_line_MHz": 6.35}, "Mn2": {"Vzz_1e21_V_per_m2": 1.27, "asymmetry": 0.88, "Vzz_axis": "at 78° to its shortest bond (to S)", "isotope": "55Mn", "quadrupole_coupling_size_MHz": 10.1, "highest_NQR_line_MHz": 2.73}, "S1": {"Vzz_1e21_V_per_m2": -2.84, "asymmetry": 0.0, "isotope": "33S", "quadrupole_coupling_size_MHz": 4.77, "highest_NQR_line_MHz": 2.38}, "S2": {"Vzz_1e21_V_per_m2": -7.98, "asymmetry": 0.33, "isotope": "33S", "quadrupole_coupling_size_MHz": 13.4, "highest_NQR_line_MHz": 6.81}}}, "ground_state": {"method": "r²SCAN", "program": "dft", "energy_above_hull_meV_per_atom": 98, "magnetic_order": "ferrimagnetic"}, "notes_on_the_results": {"notes": ["By Löwdin's projections, Mn1's d orbitals hold 5.35 electrons, and dxy + dx²−y² − (dxz + dyz)/2 − dz² is −0.04, with z along the axis of Vzz; Mn2's d orbitals hold 5.37 electrons, and dxy + dx²−y² − (dxz + dyz)/2 − dz² is +0.04, with z along the axis of Vzz. These counts move charge from anions to cations, so they compare only between sites with like neighbours, and to about 0.03 electron. A positive imbalance makes Vzz more positive, but uneven p orbitals, which aren't counted, often outweigh it.", "At Ca, S1 and S2, a coarser mesh of k-points may change the gradient by up to a quarter, or by 0.04 × 10²¹ V/m² where it is small.", "Where the asymmetry is near 1, Vzz's sign and axis say little.", "The remaining notes are on the crystal's structure and ground state.", "Another structure of this formula, one from the Materials Project in space group R-3m too but with its atoms arranged differently, lies 55 meV per atom below the crystal.", "The Mn ions lie on a symmetry axis and, by a rough count from the net moment, may have their d level partly filled, and no run started from a Jahn–Teller distortion that alternates from ion to ion. So r²SCAN could have missed a gap that needs such a distortion, or an order of the orbitals or charges."]}, "run_times": {"this_property": ["r²SCAN single point with electric field gradients, 2 runs (13 atoms, spin-polarised): 30 s (7×7×7 k-mesh) and 54 s (9×9×9 k-mesh) on 16 vCPUs (Intel Xeon).", "r²SCAN single point (13 atoms, 7×7×7 k-mesh, spin-polarised): 38 s on 16 vCPUs (Intel Xeon).", "Together these used 33 vCPU-minutes."]}}